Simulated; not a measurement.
{"formula": "Ti2RhSi2", "space_group": "C2/m", "property": "electric field gradients and quadrupole couplings", "method": {"name": "r²SCAN", "program": "dft", "known_error": "In our tests on 74 crystals, 83 quadrupole couplings of various elements lay typically 10% from the measured ones, and within 25% four times in five, though small ones can be far off."}, "notes": ["The gradients are for atoms at rest. Vzz is the tensor's principal value of largest size. A coupling is the size of eQVzz/h, for the isotope's tabulated quadrupole moment Q (Stone, IAEA, INDC(NDS)-0833, 2021). A site's number counts its element's sites in the structure's order."], "caution": "Some of these results are doubtful; see the notes after them.", "values": {"sites": {"Ti1": {"Vzz_1e21_V_per_m2": -1.13, "asymmetry": 0.61, "Vzz_axis": "at 59° to its shortest bond (to Si)", "isotope": "49Ti", "quadrupole_coupling_size_MHz": 6.72, "highest_NQR_line_MHz": 1.38}, "Ti2": {"Vzz_1e21_V_per_m2": -3.04, "asymmetry": 0.3, "Vzz_axis": "towards a neighbouring Si", "isotope": "49Ti", "quadrupole_coupling_size_MHz": 18.1, "highest_NQR_line_MHz": 3.85}, "Rh": {"Vzz_1e21_V_per_m2": 2.72, "asymmetry": 0.83}, "Si1": {"Vzz_1e21_V_per_m2": -1.92, "asymmetry": 0.64}, "Si2": {"Vzz_1e21_V_per_m2": 2.5, "asymmetry": 0.02}}}, "structure": {"cell": {"a": 9.734, "b": 3.823, "c": 8.998, "beta": 117.92}, "sites": [["Ti", "4i", 0.0077, 0, 0.1793], ["Ti", "4i", 0.1827, 0, 0.5981], ["Rh", "4i", 0.2819, 0, 0.134], ["Si", "4i", 0.3657, 0, 0.9228], ["Si", "4i", 0.4715, 0, 0.6169]], "relaxed_in": "r²SCAN", "starting_structure": "a calculated one from the Alexandria database"}, "ground_state": {"method": "r²SCAN", "program": "dft", "energy_above_hull_meV_per_atom": 59, "magnetic_order": "none"}, "notes_on_the_results": {"notes": ["At Rh, Si1 and Si2, a coarser mesh of k-points may change the gradient by up to a quarter, or by 0.04 × 10²¹ V/m² where it is small.", "Where the asymmetry is near 1, Vzz's sign and axis say little.", "The remaining notes are on the crystal's structure and ground state.", "Another structure of this formula, one from Alexandria in space group P4/mbm, lies 57 meV per atom below the crystal."]}, "run_times": {"this_property": ["r²SCAN single point with electric field gradients, 2 runs (10 atoms): 10 s (1,512 k-points) and 67 s (3,267 k-points) on 16 vCPUs."]}}